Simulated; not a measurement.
{"material": "amorphous SiO₂/largely crystalline HfO₂ with an oxide layer of 50% Dy and 50% Ra", "family": "dipole layers between amorphous silica and largely crystalline hafnia", "design": {"dopant": "Dy", "codopant": "Ra", "share": 50}, "added_cations_1e14_per_cm2": {"Dy": 3.63, "Ra": 3.63}, "method": "Learned potentials made this structure. NEP89 quenched the two films, and PET-MAD relaxed them, and then, with every mass set to 25 u, melted the middle of the stack at 5000 K, held it at 3200 K for 4.5 ps, cooled it to 1400 K in 9 ps and then to 100 K, and relaxed it. r²SCAN in our DFT code at 500 eV (PAW, Γ point, dipole correction) then relaxed it for up to 12 steps, towards 0.12 eV/Å. Atoms tagged 0 stayed where the potentials put them, and those tagged 2 moved as one body. The undoped stacks' and crystalline oxides' values were calculated beforehand in our DFT code, with the same PAW files. A threshold shift is the vacuum step of a blank, which is the same stack with a layer of HfO₂, less this stack's. The learned potential is poor for open 4f shells, so it melted Y in place of Dy, and only the DFT relaxation tells the two apart. There Dy is trivalent, with its 4f electrons held in the core, so their levels are left out of the gap.", "check_against_measurements": "This method missed its check: for six elements, differences between mean shifts were 0.32 V off, where 0.25 was allowed and predicting no change gives 0.44. That supports a large change's direction, and not its size. The other quantities are unchecked. Measured with Dy alone, in other stacks: about −0.25 V from a 1 nm cap, of which an unknown share reached the interface (Van Elshocht et al., Journal of Vacuum Science and Technology B 27, 209, 2009). No measured shift was compared for Ra.", "limits": "There is no silicon channel, gate metal or fixed charge, and the layer was put at the interface by hand. The potentials have no explicit long-range electrostatics. PET-MAD's energies favour large dipoles more than r²SCAN's do, so it probably exaggerates differences between layers. The slab's free faces can set its gap. The melt's height is fixed by an assumed volume for each oxide, which the added thickness mostly repeats.", "note": "This is one small glass. Its step scatters from glass to glass by 0.6 to 1.2 V, depending on the layer, so only the mean of many is a prediction. A state's shares are as our DFT code divides it among the atoms, and another division would give other shares.", "caution": "Some of these results are doubtful; see the notes after them.", "zero_of_the_shifts": "The blank only adds HfO₂ to HfO₂, which should shift nothing, yet its vacuum step lies 0.26 ± 0.05 V from that of the stack with no layer, for an unknown cause. So the zero of these shifts is unsure by about that much, and those from the blank were mostly more negative than the measured ones.", "threshold_shift_of_all_cells_V": {"mean": -0.805, "standard_error": 0.084, "cells": 126, "mean_from_the_stack_with_no_layer": -0.534}, "r2SCAN": {"vacuum_step_hafnia_less_silica_eV": -0.89, "slab_gap_eV": 4.106, "highest_filled_state_shares": {"O": 0.95, "Si": 0.0, "Hf": 0.01, "Ra": 0.01, "Dy": 0.04}, "lowest_empty_state_shares": {"O": 0.4, "Si": 0.0, "Hf": 0.6, "Ra": 0.0, "Dy": 0.0}, "threshold_shift_V": -0.634, "largest_force_left_eV_per_angstrom": 0.03, "dopants": {"Dy": {"effective_coordination_number": 4.27, "oxygen_bond_angstrom": 2.196, "share_of_its_oxygens_on_Si": 0.53, "share_of_its_oxygens_on_Hf": 0.33}, "Ra": {"effective_coordination_number": 5.21, "oxygen_bond_angstrom": 2.825, "share_of_its_oxygens_on_Si": 0.3, "share_of_its_oxygens_on_Hf": 0.65}}, "Si_O_Si_bridges": 43, "oxygens_on_one_Si": 10, "O_O_bonds": 0}, "structure_from_the_learned_potentials": {"cell_angstrom": [10.5, 10.5, 30.0], "elements": "O Si Si O O O Si O O O O Si O Si Si O Si Si O O O Si Si O O O O O O O O O Si O O O Si Si O O O Si O O O O Si O Si O Si O O O O Si O O Si Si O O Si Si O O Si O Si O O O Hf O O Hf O O Hf O O O Hf Hf Hf O O Hf O O Hf O O Hf O O O Hf O O O O O O Hf Hf O O O O O O O O O O O Hf Hf O O O O O O Hf Hf O O Hf O O Hf Hf Hf O O O O Hf O Hf Hf Hf Ra Dy O Ra O O O O Dy Ra Ra O Dy O Dy O O O", "tags": "110111100111101011111011101101111001010000000011000001100111110010010000122122112221122122111222111111122111211212221221112122122211222221111221111111111111111111", "positions_angstrom": [[1.43, 2.442, 9.735], [1.669, 7.999, 9.538], [0.545, 3.571, 8.992], [0.701, 2.204, 12.315], [0.168, 4.66, 10.179], [5.855, 4.103, 12.448], [2.271, 9.949, 11.795], [4.433, 6.752, 5.405], [5.133, 9.379, 5.901], [5.846, 9.393, 15.251], [4.847, 5.474, 9.623], [10.028, 6.103, 10.658], [6.47, 9.393, 12.818], [8.955, 9.348, 7.042], [6.69, 8.952, 11.247], [5.259, 4.156, 5.461], [10.265, 0.855, 12.163], [6.048, 8.344, 14.032], [2.824, 0.957, 11.505], [2.734, 3.662, 11.77], [9.668, 5.869, 12.205], [8.358, 6.497, 8.295], [3.071, 7.862, 13.795], [5.381, 2.024, 10.438], [9.199, 0.855, 13.385], [4.256, 7.725, 7.842], [8.676, 6.392, 9.856], [3.146, 9.312, 12.976], [6.817, 6.023, 8.219], [0.725, 10.055, 12.328], [7.451, 2.168, 12.108], [5.627, 9.89, 10.444], [5.897, 0.716, 9.553], [9.848, 2.943, 8.018], [9.446, 10.3, 8.256], [6.501, 7.378, 11.219], [4.066, 5.213, 5.839], [2.025, 2.359, 11.258], [5.896, 3.523, 7.871], [5.955, 1.586, 5.946], [10.474, 4.151, 5.728], [6.244, 3.152, 6.326], [1.408, 8.662, 8.079], [2.59, 8.597, 5.838], [10.284, 9.016, 6.116], [8.441, 7.936, 7.616], [6.334, 3.072, 11.314], [9.748, 0.908, 10.645], [6.064, 0.06, 6.56], [7.864, 3.404, 6.139], [1.165, 8.214, 6.546], [2.559, 4.74, 5.392], [1.379, 4.453, 7.895], [7.472, 1.067, 9.355], [2.308, 6.684, 13.028], [1.242, 4.994, 6.343], [0.971, 6.608, 6.374], [2.549, 6.65, 9.458], [8.044, 2.1, 13.652], [8.725, 0.116, 9.69], [8.161, 9.366, 10.588], [7.006, 4.103, 10.18], [9.262, 3.897, 6.803], [3.867, 6.323, 8.632], [2.362, 9.134, 10.426], [5.434, 0.229, 8.059], [4.122, 8.143, 6.244], [0.386, 7.434, 10.34], [6.134, 4.733, 8.933], [9.126, 5.378, 7.445], [7.634, 10.082, 6.402], [3.843, 5.244, 7.438], [3.867, 2.033, 18.366], [5.598, 7.654, 22.792], [5.597, 10.377, 22.598], [0.51, 2.284, 18.987], [9.097, 7.653, 22.79], [7.349, 5.167, 24.553], [0.273, 7.718, 19.201], [2.024, 0.887, 18.698], [9.1, 10.376, 22.599], [0.347, 2.726, 24.603], [9.097, 3.874, 24.18], [9.062, 5.099, 20.507], [5.427, 9.45, 17.229], [3.846, 5.168, 24.553], [9.096, 2.402, 22.79], [3.872, 7.562, 19.425], [3.847, 7.976, 24.605], [7.347, 2.726, 24.608], [9.206, 10.44, 20.467], [8.702, 8.705, 19.628], [5.635, 6.133, 18.894], [9.099, 9.123, 24.182], [0.348, 7.975, 24.605], [0.348, 10.418, 24.556], [5.784, 8.705, 19.38], [1.94, 4.945, 20.416], [2.404, 8.109, 15.227], [3.833, 5.962, 20.859], [7.354, 6.353, 20.942], [2.185, 8.758, 19.009], [0.359, 6.307, 20.935], [0.346, 5.168, 24.553], [2.098, 3.873, 24.18], [7.375, 7.398, 18.906], [5.027, 3.314, 19.451], [5.569, 0.679, 18.594], [7.347, 10.416, 24.556], [3.831, 1.07, 20.834], [0.459, 1.143, 20.928], [9.099, 5.127, 22.596], [3.908, 0.282, 16.763], [2.098, 10.376, 22.598], [5.598, 5.128, 22.597], [5.598, 2.402, 22.793], [7.315, 0.703, 20.938], [5.598, 3.874, 24.18], [7.347, 6.538, 23.08], [2.371, 3.437, 19.112], [7.566, 3.901, 20.047], [2.038, 6.29, 18.943], [2.098, 2.402, 22.79], [9.126, 6.235, 18.834], [3.848, 2.726, 24.606], [3.847, 1.287, 23.081], [5.759, 4.837, 20.415], [7.348, 7.975, 24.607], [2.097, 5.127, 22.597], [2.098, 9.123, 24.181], [7.233, 8.362, 17.208], [3.826, 9.006, 20.846], [0.347, 6.538, 23.079], [5.598, 9.124, 24.182], [0.346, 1.287, 23.08], [2.097, 7.654, 22.789], [3.847, 10.417, 24.556], [0.768, 0.432, 15.658], [0.132, 3.83, 20.278], [2.125, 10.218, 20.478], [0.381, 9.147, 20.649], [7.347, 1.288, 23.082], [3.847, 6.538, 23.079], [5.471, 10.387, 20.51], [9.145, 9.008, 15.364], [1.998, 9.59, 16.812], [4.67, 7.471, 13.892], [4.432, 1.568, 14.435], [10.387, 3.066, 17.293], [1.655, 3.987, 14.725], [4.122, 8.006, 17.447], [7.242, 7.242, 14.092], [7.289, 5.828, 12.396], [2.991, 5.377, 16.482], [7.429, 2.664, 17.686], [8.981, 3.321, 14.131], [1.287, 4.862, 12.838], [4.234, 3.015, 16.74], [0.242, 2.457, 15.267], [0.156, 8.325, 17.352], [7.015, 1.663, 14.794], [9.318, 1.107, 18.86]]}, "structure_after_r2SCAN": {"cell_angstrom": [10.5, 10.5, 30.0], "elements": "O Si Si O O O Si O O O O Si O Si Si O Si Si O O O Si Si O O O O O O O O O Si O O O Si Si O O O Si O O O O Si O Si O Si O O O O Si O O Si Si O O Si Si O O Si O Si O O O Hf O O Hf O O Hf O O O Hf Hf Hf O O Hf O O Hf O O Hf O O O Hf O O O O O O Hf Hf O O O O O O O O O O O Hf Hf O O O O O O Hf Hf O O Hf O O Hf Hf Hf O O O O Hf O Hf Hf Hf Ra Dy O Ra O O O O Dy Ra Ra O Dy O Dy O O O", "tags": "110111100111101011111011101101111001010000000011000001100111110010010000122122112221122122111222111111122111211212221221112122122211222221111221111111111111111111", "positions_angstrom": [[1.454, 2.441, 9.687], [1.685, 8.01, 9.536], [0.545, 3.571, 8.992], [0.766, 2.228, 12.248], [0.171, 4.665, 10.167], [5.89, 4.07, 12.457], [2.361, 9.995, 11.746], [4.433, 6.752, 5.405], [5.133, 9.379, 5.901], [5.984, 9.437, 15.142], [4.845, 5.469, 9.617], [10.045, 6.116, 10.644], [6.588, 9.373, 12.747], [8.955, 9.348, 7.042], [6.728, 8.906, 11.19], [5.259, 4.156, 5.461], [10.353, 0.87, 12.133], [6.156, 8.347, 13.97], [2.889, 1.002, 11.428], [2.785, 3.718, 11.662], [9.71, 5.9, 12.192], [8.358, 6.497, 8.295], [3.169, 7.933, 13.707], [5.409, 2.013, 10.435], [9.29, 0.866, 13.346], [4.256, 7.725, 7.842], [8.686, 6.381, 9.85], [3.283, 9.39, 12.905], [6.817, 6.023, 8.219], [0.821, 10.08, 12.297], [7.5, 2.155, 12.083], [5.651, 9.86, 10.419], [5.913, 0.702, 9.556], [9.848, 2.943, 8.018], [9.446, 10.3, 8.256], [6.526, 7.332, 11.176], [4.066, 5.213, 5.839], [2.079, 2.4, 11.201], [5.896, 3.523, 7.871], [5.955, 1.586, 5.946], [10.474, 4.151, 5.728], [6.244, 3.152, 6.326], [1.408, 8.662, 8.079], [2.59, 8.597, 5.838], [10.284, 9.016, 6.116], [8.441, 7.936, 7.616], [6.372, 3.057, 11.31], [9.779, 0.882, 10.633], [6.064, 0.06, 6.56], [7.864, 3.404, 6.139], [1.165, 8.214, 6.546], [2.559, 4.74, 5.392], [1.379, 4.453, 7.895], [7.485, 1.055, 9.352], [2.384, 6.807, 12.885], [1.242, 4.994, 6.343], [0.971, 6.608, 6.374], [2.547, 6.65, 9.448], [8.162, 2.124, 13.607], [8.741, 0.107, 9.687], [8.187, 9.319, 10.518], [7.014, 4.096, 10.167], [9.262, 3.897, 6.803], [3.867, 6.323, 8.632], [2.412, 9.147, 10.392], [5.434, 0.229, 8.059], [4.122, 8.143, 6.244], [0.39, 7.454, 10.319], [6.134, 4.733, 8.933], [9.126, 5.378, 7.445], [7.634, 10.082, 6.402], [3.843, 5.244, 7.438], [4.104, 2.1, 18.211], [5.856, 7.66, 22.64], [5.855, 10.383, 22.446], [0.732, 2.34, 18.837], [9.355, 7.659, 22.638], [7.607, 5.173, 24.401], [0.51, 7.785, 19.045], [2.25, 0.946, 18.548], [9.358, 10.382, 22.447], [0.605, 2.732, 24.451], [9.355, 3.88, 24.028], [9.308, 5.158, 20.34], [5.65, 9.517, 17.12], [4.104, 5.174, 24.402], [9.354, 2.409, 22.638], [4.114, 7.611, 19.279], [4.105, 7.982, 24.453], [7.605, 2.732, 24.457], [9.448, 10.49, 20.314], [8.936, 8.754, 19.509], [5.888, 6.189, 18.74], [9.357, 9.129, 24.03], [0.606, 7.981, 24.453], [0.606, 10.424, 24.404], [6.034, 8.754, 19.251], [2.183, 5.001, 20.234], [2.498, 8.168, 15.132], [4.076, 6.012, 20.71], [7.616, 6.405, 20.799], [2.432, 8.817, 18.868], [0.612, 6.353, 20.79], [0.604, 5.174, 24.402], [2.356, 3.879, 24.028], [7.625, 7.465, 18.748], [5.26, 3.362, 19.342], [5.817, 0.743, 18.464], [7.605, 10.422, 24.404], [4.079, 1.109, 20.709], [0.71, 1.192, 20.785], [9.357, 5.133, 22.444], [4.122, 0.341, 16.668], [2.356, 10.382, 22.447], [5.856, 5.134, 22.445], [5.856, 2.408, 22.641], [7.569, 0.74, 20.809], [5.856, 3.88, 24.028], [7.605, 6.544, 22.928], [2.606, 3.498, 18.937], [7.821, 3.971, 19.868], [2.28, 6.348, 18.78], [2.356, 2.408, 22.639], [9.378, 6.303, 18.672], [4.106, 2.732, 24.454], [4.105, 1.293, 22.93], [6.02, 4.88, 20.251], [7.606, 7.981, 24.455], [2.355, 5.133, 22.445], [2.356, 9.129, 24.029], [7.476, 8.454, 17.074], [4.075, 9.056, 20.691], [0.605, 6.544, 22.927], [5.856, 9.13, 24.03], [0.604, 1.293, 22.928], [2.355, 7.66, 22.637], [4.105, 10.423, 24.405], [1.006, 0.574, 15.527], [0.375, 3.888, 20.121], [2.37, 10.272, 20.32], [0.628, 9.206, 20.497], [7.605, 1.294, 22.93], [4.105, 6.544, 22.927], [5.728, 10.446, 20.358], [9.375, 9.049, 15.186], [2.191, 9.697, 16.703], [4.757, 7.503, 13.825], [4.599, 1.566, 14.327], [10.544, 3.153, 17.187], [1.786, 4.09, 14.609], [4.363, 8.063, 17.307], [7.312, 7.209, 14.04], [7.347, 5.802, 12.383], [3.305, 5.478, 16.33], [7.64, 2.691, 17.513], [9.094, 3.379, 13.991], [1.395, 4.957, 12.764], [4.494, 3.077, 16.611], [0.38, 2.58, 15.17], [0.346, 8.483, 17.252], [7.206, 1.698, 14.804], [9.566, 1.148, 18.721]]}, "notes_on_the_results": {"known_limit": "Where our DFT code holds a lanthanide's 4f shell in the core, it uses pslibrary's PAW files with an added f projector. That projector was set by agreement with VASP, so a repeat in VASP isn't wholly independent. "}, "run_times": ["melt and quench of 2 cells with the learned potential PET-MAD, 64 runs (162 atoms): 3,016 to 5,166 s each on 4 vCPUs (AMD EPYC, Intel Xeon).", "r²SCAN relaxation in our DFT code, 126 runs (162 atoms): 286 to 3,027 s each on 16 vCPUs (AMD EPYC, Intel Xeon).", "HSE06 single point in our DFT code, 4 runs (162 atoms): 567 to 840 s each on 16 vCPUs (AMD EPYC)."]}